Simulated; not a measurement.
{"fragment": "CH2CC(C)CHCHC", "formula": "C7H4", "face": "NiSi(111)", "about": "Part of a network of reactions for the thermal atomic layer deposition of NiSi on itself. The slab was cut from the crystal at rev-vdW-DF2's lattice (a = 5.156, b = 3.364, c = 5.600 Å), and is 8.2 Å thick, with its lowest 57% of atoms held and Ni and Si outermost. In rev-vdW-DF2 it had the lowest surface energy, by only 1 to 3%, of 39 endings of 9 low-index faces that aren't polar, each in its smallest cell, at chemical potentials midway between those of the film's equilibria with its two neighbouring solids. In rev-vdW-DF2's tests of this slab with Cl, CO and an adatom, a finer k-mesh than the energies' moved an energy of adsorption by up to 0.01 eV (0.8%), a wider cell (where the site was the same) by 0.009 eV (0.7%), and more held layers by 0.03 eV (2.3%), where the percentages are of those energies' mean size.", "method": "Plane-wave PAW DFT. rev-vdW-DF2 made the structures and vibrations, from starts that learned potentials proposed, and r²SCAN+rVV10, optB88-vdW and RPBE are single points on those structures. optB88-vdW is close kin to rev-vdW-DF2, so their agreement shows little, and RPBE has no dispersion, so it binds large fragments too weakly. A star marks what is adsorbed. Each fragment is alone in its cell on a clean face, where a film that grows is crowded and rough. Energies are electronic, with no zero-point energy unless they say so. The slab is Ni42Si48, with its lowest 51 atoms held, in a cell of 1.16 nm² by 25 Å, with a dipole correction. Its k-mesh is 2×2 shifted for structures and 3×3 shifted for energies, which are extrapolated from a Gaussian smearing of 0.2 eV. Each energy had a search for lower electronic states. rev-vdW-DF2's also tested for a magnet, and the other methods have spin only where it found one. Free molecules and solids were relaxed in rev-vdW-DF2 too, in cells and meshes of their own, and each method has one cutoff for them and the slab. Atoms count as bonded within 1.22 times the sum of their covalent radii plus 0.1 Å, and hollows of different stacking aren't told apart. Wavenumbers are with the slab held still, so by the reduced mass the stretch of a bond to one of its atoms is too low, by up to about half where that atom is much the lighter.", "search": "The learned potential PET-MAD relaxed 112 starts, which were made by docking it at random sites. It then tried 96 changes to the lowest. Another learned potential relaxed 144 more starts. DFT relaxed 5 of the proposed structures.", "known_errors": ["Against 9 binding energies of H, O and small molecules on Ru, Rh and Ir, derived from measurements, the mean absolute error was 0.33 eV (29% of the mean size) in rev-vdW-DF2, 0.49 (43%) in r²SCAN+rVV10, 0.33 (29%) in optB88-vdW and 0.29 (25%) in RPBE. In rev-vdW-DF2, all of them were too strong. RPBE's error is mostly that of NH₃ and two alkanes, which it binds too weakly or not at all. In rev-vdW-DF2, 7 differences between them of over 0.2 eV (0.61 on average) were 25% off, and 100% had the right sign. So rev-vdW-DF2 missed our pass mark (0.2 eV and 25%, with differences under 50% off and 85% right in sign). Trends between faces are barely tested. No measured case had a halogen, a precursor or a large ligand, or was on Mo or a compound.", "A random 75 early fragments were searched again, about three times as hard and from another seed. In rev-vdW-DF2 that found a state over 0.1 eV lower (3% of a mean formation energy) in 6 of them, by at most 0.8 eV. The larger ones among them had had about 50 to 65 starts on PET-MAD, where later ones have 112."], "first_starts_that_became_something_else_on_PET-MAD": {"CH2CCCCHCHC*": 7, "cyclo[C(CCH2)CCCHCH]*": 6, "cyclo[C(CH2)C(CHCHC)C]*": 5, "cyclo[C(C)C(CH2)CCHCH]*": 4, "others": 9}, "formation_energy_eV": {"reaction": "7 CH4(g) → CH2CC(C)CHCHC* + 12 H2(g)", "rev-vdW-DF2": 8.91, "r²SCAN+rVV10": 9.83, "optB88-vdW": 8.84, "RPBE": 11.0, "range": "2.16 eV, 22% of their mean size (0.99 eV without RPBE)", "signs": "agree"}, "in_rev-vdW-DF2": {"bonded": "C to 1 Ni and 3 Si; C to 1 Ni and 2 Si; C to 1 Si", "bonds_to_the_slab_Å": {"C1–Si(s)": [1.95, 1.96, 2.08], "C1–Ni(s)": [2.3], "C7–Si(s)": [1.92, 1.98], "C7–Ni(s)": [2.04], "C8–Si(s)": [1.93]}, "own_bonds_Å": {"C1–C2": 1.46, "C2–C4": 1.37, "C4–C6": 1.44, "C6–C7": 1.41, "C6–C8": 1.47, "C8–C9": 1.34}, "bader_charge_e": -3.54, "bader_charges_e": {"C1": -1.64, "C2": -0.01, "C4": -0.03, "C6": 0.01, "C7": -1.34, "C8": -0.65, "C9": -0.03}, "work_function_eV": {"clean": 4.92, "with_it": 4.36}, "d_band_centre_of_the_bonded_atoms_when_clean_eV": -1.96, "largest_move_of_a_slab_atom_Å": 0.21, "poses_and_their_eV_above_it_on_the_structures_mesh": [["C to 1 Ni and 3 Si; C to 1 Ni and 2 Si; C to 1 Si", 0.0], ["C to 1 Ni and 2 Si (×2); C to 1 Si", 0.12], ["C to 1 Ni and 2 Si (×2); C to 1 Ni (×3); C to 1 Si", 0.39], ["C to 1 Ni and 2 Si; C to 2 Si; C to 1 Ni and 1 Si; C to 1 Ni", 0.39]], "structure_Å": "C1 0.00 0.00 0.47; C2 0.05 -0.31 1.89; H3 0.26 0.50 2.60; C4 0.02 -1.59 2.38; H5 0.33 -1.74 3.42; C6 -0.12 -2.79 1.59; C7 -0.97 -2.95 0.48; C8 0.95 -3.79 1.75; C9 1.32 -4.46 2.85; H10 0.76 -4.38 3.79; H11 2.18 -5.13 2.85; Si(s) -1.01 -1.29 -0.59; Ni(s) -1.88 0.93 -0.48; Si(s) 0.30 1.77 -0.32; Si(s) 1.86 -0.47 -0.35; Si(s) -1.31 -4.67 -0.29; Ni(s) -2.90 -2.75 -0.15; Si(s) 1.83 -3.90 0.04"}, "run_times": ["a search for a fragment's poses with the learned potential PET-MAD (101 atoms): 897 s on 16 vCPUs (AMD EPYC).", "relaxations with a learned potential, and not DFT (101 atoms): 23 s on one shared H100.", "rev-vdW-DF2 relaxation of a slab, 6 runs (90 to 101 atoms): 40 to 184 s each on 16 vCPUs (AMD EPYC).", "rev-vdW-DF2 single point on a slab, with a search for lower electronic states, 3 runs (90 to 101 atoms): 27 to 523 s each on 16 vCPUs (AMD EPYC).", "r²SCAN+rVV10 single point on a slab, with a search for lower electronic states, 2 runs (90 to 101 atoms): 126 to 231 s each on 16 vCPUs (AMD EPYC).", "optB88-vdW single point on a slab, with a search for lower electronic states, 2 runs (90 to 101 atoms): 44 to 59 s each on 16 vCPUs (AMD EPYC).", "RPBE single point on a slab, with a search for lower electronic states, 2 runs (90 to 101 atoms): 29 to 60 s each on 16 vCPUs (AMD EPYC).", "rev-vdW-DF2 force constants of an adsorbate by finite differences in the DFT code, 2 runs (101 atoms): 717 to 782 s each on 16 vCPUs (AMD EPYC)."]}